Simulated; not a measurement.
{"material": "amorphous Hf₀.₇Al₀.₃O₁.₈₅ on 4H-SiC", "family": "amorphous insulators on GaN and silicon carbide", "design": {"channel": "4H-SiC", "host": "Hf", "guest": "Al", "share": 0.3, "nitrogen": 0}, "what": "one periodic stack of amorphous Hf₀.₇Al₀.₃O₁.₈₅ and 4H-SiC(0001), with two interfaces", "formula": "Al10Hf24C120H24O75Si120", "method": "Quenched from the melt with the learned potential PET-MAD, and partly relaxed in r²SCAN with the channel's inner planes held. The barriers use this stack's line-up, HSE06 edges for the channel, and dielectric-dependent PBE0 edges for the vibrating glass. The channel is two mirrored halves, whose backs are capped with hydrogen and face each other across a gap.", "check_against_measurements": {"summary": "Barriers for holes were compared with 18 photoemission values from three groups, mostly of simple oxides on GaN. A change of insulator within one group's values was 0.63 eV off, against 1.03 eV for predicting no change, but among the metal oxides alone it was hardly better than predicting no change. Barriers for electrons failed the same check (1.6 eV off, no better than no change), and oxynitrides, the interface's own dipole and the other properties are unchecked.", "properties": {"barrier for holes": {"bar": "missed, with an error in a change of 0.63 eV, where 0.5 was allowed and predicting no change gives 1.03", "least_change_taken_as_resolved": "0.65 eV"}}, "failed": {"barrier for electrons": "an error in a change of 1.63 eV, against a bar of 0.50 and 1.60 for predicting no change"}}, "known_limit": "Against 12 measured cases on GaN and SiC, ten of this method's conduction edges were within about 0.8 eV, as often high as low. MgO's was about 3 eV too low, and that of an oxide of Al and Ti 1.5 eV too high. So a change in the barrier for electrons between insulators was no better than predicting none.", "caveats": ["By our own rule, a cell is partly crystallised if its cations' strongest Bragg peak is over half a perfect crystal's. Glassy ones have 0.15 to 0.4 of it, and some lie between.", "The hybrid's gaps of these glasses can miss those of real films by about 2 eV either way. Silica's is 9.9 eV against a measured 8.9 (Afanas'ev and Stesmans, 2000), and MgO's barriers on GaN are 2.3 eV for holes and 0.1 for electrons, against a measured 1.2 and 2.8 (Supardan and colleagues, 2019)."], "against_photoemission": "This very pair wasn't compared. In the check's Al₂Hf₂O₇ on 4H-SiC, the insulator's conduction edge over the channel's valence edge is 0.24 eV below one group's measured value, and the barrier for holes is 1.01 eV above one group's measured value. This design may miss by another amount.", "quench_ps": 13.8, "partly_crystallised": false, "strongest_bragg_peak_of_the_cations": 0.27, "barriers_ev": {"electrons": 1.564, "holes": 1.678}, "r2scan_gap_at_one_k_point_ev": 2.687, "largest_force_left_ev_angstrom": 0.236, "structure_from_learned_potential": {"lattice_angstrom": [[9.228, 5.328, 0.0], [-9.228, 5.328, 0.0], [0.0, 0.0, 43.497]], "sites_fractional": [["Si", 0.9967, 0.5013, 0.631], ["Si", 0.1719, 0.8387, 0.6306], ["Si", 0.0041, 0.0036, 0.6316], ["Si", 0.1665, 0.3345, 0.6306], ["Si", 0.3319, 0.6685, 0.6291], ["Si", 0.3373, 0.1699, 0.6302], ["Si", 0.499, 0.5047, 0.6299], ["Si", 0.6654, 0.8395, 0.6321], ["Si", 0.5066, 0.004, 0.6268], ["Si", 0.6645, 0.3377, 0.6291], ["Si", 0.8385, 0.6737, 0.631], ["Si", 0.8382, 0.1729, 0.6294], ["C", 0.1649, 0.6691, 0.6164], ["C", 0.3371, 0.0035, 0.6155], ["C", 0.1692, 0.1682, 0.6162], ["C", 0.3322, 0.5014, 0.6154], ["C", 0.5013, 0.8345, 0.6147], ["C", 0.4987, 0.3374, 0.6152], ["C", 0.6693, 0.6731, 0.6177], ["C", 0.8352, 0.0019, 0.6168], ["C", 0.6714, 0.1734, 0.6148], ["C", 0.8324, 0.5047, 0.6156], ["C", 0.0042, 0.838, 0.6164], ["C", 0.0025, 0.338, 0.6156], ["Si", 0.1659, 0.6669, 0.5725], ["Si", 0.3334, 0.0004, 0.5719], ["Si", 0.167, 0.1668, 0.5725], ["Si", 0.3327, 0.4997, 0.5722], ["Si", 0.5006, 0.8331, 0.5717], ["Si", 0.4994, 0.334, 0.572], ["Si", 0.6673, 0.6682, 0.5729], ["Si", 0.8335, 0.9998, 0.5727], ["Si", 0.668, 0.1683, 0.5717], ["Si", 0.8332, 0.501, 0.5723], ["Si", 0.0006, 0.834, 0.5725], ["Si", 0.0005, 0.3343, 0.5723], ["C", 0.1667, 0.5, 0.5578], ["C", 0.3333, 0.8333, 0.5578], ["C", 0.1667, 1.0, 0.5578], ["C", 0.3333, 0.3333, 0.5578], ["C", 0.5, 0.6667, 0.5578], ["C", 0.5, 0.1667, 0.5578], ["C", 0.6667, 0.5, 0.5578], ["C", 0.8333, 0.8333, 0.5578], ["C", 0.6667, 1.0, 0.5578], ["C", 0.8333, 0.3333, 0.5578], ["C", 0.0, 0.6667, 0.5578], ["C", 0.0, 0.1667, 0.5578], ["Si", 0.1667, 0.5, 0.5142], ["Si", 0.3333, 0.8333, 0.5142], ["Si", 0.1667, 1.0, 0.5142], ["Si", 0.3333, 0.3333, 0.5142], ["Si", 0.5, 0.6667, 0.5142], ["Si", 0.5, 0.1667, 0.5142], ["Si", 0.6667, 0.5, 0.5142], ["Si", 0.8333, 0.8333, 0.5142], ["Si", 0.6667, 1.0, 0.5142], ["Si", 0.8333, 0.3333, 0.5142], ["Si", 0.0, 0.6667, 0.5142], ["Si", 0.0, 0.1667, 0.5142], ["C", 0.1667, 0.6667, 0.4997], ["C", 0.3333, 0.0, 0.4997], ["C", 0.1667, 0.1667, 0.4997], ["C", 0.3333, 0.5, 0.4997], ["C", 0.5, 0.8333, 0.4997], ["C", 0.5, 0.3333, 0.4997], ["C", 0.6667, 0.6667, 0.4997], ["C", 0.8333, 0.0, 0.4997], ["C", 0.6667, 0.1667, 0.4997], ["C", 0.8333, 0.5, 0.4997], ["C", 0.0, 0.8333, 0.4997], ["C", 0.0, 0.3333, 0.4997], ["Si", 0.1667, 0.6667, 0.4564], ["Si", 0.3333, 0.0, 0.4564], ["Si", 0.1667, 0.1667, 0.4564], ["Si", 0.3333, 0.5, 0.4564], ["Si", 0.5, 0.8333, 0.4564], ["Si", 0.5, 0.3333, 0.4564], ["Si", 0.6667, 0.6667, 0.4564], ["Si", 0.8333, 0.0, 0.4564], ["Si", 0.6667, 0.1667, 0.4564], ["Si", 0.8333, 0.5, 0.4564], ["Si", 0.0, 0.8333, 0.4564], ["Si", 0.0, 0.3333, 0.4564], ["C", 1.0, 0.5, 0.442], ["C", 0.1667, 0.8333, 0.442], ["C", 0.0, 0.0, 0.442], ["C", 0.1667, 0.3333, 0.442], ["C", 0.3333, 0.6667, 0.442], ["C", 0.3333, 0.1667, 0.442], ["C", 0.5, 0.5, 0.442], ["C", 0.6667, 0.8333, 0.442], ["C", 0.5, 1.0, 0.442], ["C", 0.6667, 0.3333, 0.442], ["C", 0.8333, 0.6667, 0.442], ["C", 0.8333, 0.1667, 0.442], ["Si", 1.0, 0.5, 0.3985], ["Si", 0.1667, 0.8333, 0.3985], ["Si", 0.0, 0.0, 0.3985], ["Si", 0.1667, 0.3333, 0.3985], ["Si", 0.3333, 0.6667, 0.3985], ["Si", 0.3333, 0.1667, 0.3985], ["Si", 0.5, 0.5, 0.3985], ["Si", 0.6667, 0.8333, 0.3985], ["Si", 0.5, 1.0, 0.3985], ["Si", 0.6667, 0.3333, 0.3985], ["Si", 0.8333, 0.6667, 0.3985], ["Si", 0.8333, 0.1667, 0.3985], ["C", 0.1667, 0.6667, 0.384], ["C", 0.3333, 0.0, 0.384], ["C", 0.1667, 0.1667, 0.384], ["C", 0.3333, 0.5, 0.384], ["C", 0.5, 0.8333, 0.384], ["C", 0.5, 0.3333, 0.384], ["C", 0.6667, 0.6667, 0.384], ["C", 0.8333, 0.0, 0.384], ["C", 0.6667, 0.1667, 0.384], ["C", 0.8333, 0.5, 0.384], ["C", 0.0, 0.8333, 0.384], ["C", 0.0, 0.3333, 0.384], ["H", 0.1667, 0.6667, 0.3594], ["H", 0.3333, 0.0, 0.3594], ["H", 0.1667, 0.1667, 0.3594], ["H", 0.3333, 0.5, 0.3594], ["H", 0.5, 0.8333, 0.3594], ["H", 0.5, 0.3333, 0.3594], ["H", 0.6667, 0.6667, 0.3594], ["H", 0.8333, 0.0, 0.3594], ["H", 0.6667, 0.1667, 0.3594], ["H", 0.8333, 0.5, 0.3594], ["H", 0.0, 0.8333, 0.3594], ["H", 0.0, 0.3333, 0.3594], ["Si", 0.995, 0.4969, 0.9992], ["Si", 0.1659, 0.8319, 0.9994], ["Si", 0.0023, 0.9981, 0.0006], ["Si", 0.167, 0.3345, 0.9988], ["Si", 0.3316, 0.6636, 0.9992], ["Si", 0.3328, 0.166, 0.0012], ["Si", 0.4951, 0.494, 0.0002], ["Si", 0.6651, 0.829, 0.9996], ["Si", 0.5, 0.9987, 0.0015], ["Si", 0.6649, 0.3301, 0.0039], ["Si", 0.8309, 0.6644, 0.9996], ["Si", 0.8332, 0.1632, 0.0006], ["C", 0.1649, 0.664, 0.0131], ["C", 0.3327, 0.9984, 0.0146], ["C", 0.1664, 0.1673, 0.0144], ["C", 0.332, 0.499, 0.0144], ["C", 0.4987, 0.8306, 0.0141], ["C", 0.498, 0.3313, 0.0157], ["C", 0.6637, 0.6628, 0.0139], ["C", 0.8331, 0.9965, 0.0139], ["C", 0.6675, 0.1636, 0.0158], ["C", 0.8319, 0.4996, 0.0151], ["C", 0.9989, 0.8302, 0.0143], ["C", 0.999, 0.3316, 0.0135], ["Si", 0.1663, 0.6661, 0.0573], ["Si", 0.333, 0.9996, 0.0581], ["Si", 0.1666, 0.1672, 0.0579], ["Si", 0.333, 0.5, 0.0578], ["Si", 0.4996, 0.8325, 0.0578], ["Si", 0.4993, 0.3332, 0.0586], ["Si", 0.6661, 0.666, 0.0577], ["Si", 0.8333, 0.9993, 0.0578], ["Si", 0.6671, 0.1659, 0.0587], ["Si", 0.8336, 0.5007, 0.0582], ["Si", 0.9997, 0.8326, 0.0578], ["Si", 0.0, 0.3332, 0.0575], ["C", 0.1667, 0.5, 0.0722], ["C", 0.3333, 0.8333, 0.0722], ["C", 0.1667, 1.0, 0.0722], ["C", 0.3333, 0.3333, 0.0722], ["C", 0.5, 0.6667, 0.0722], ["C", 0.5, 0.1667, 0.0722], ["C", 0.6667, 0.5, 0.0722], ["C", 0.8333, 0.8333, 0.0722], ["C", 0.6667, 1.0, 0.0722], ["C", 0.8333, 0.3333, 0.0722], ["C", 0.0, 0.6667, 0.0722], ["C", 0.0, 0.1667, 0.0722], ["Si", 0.1667, 0.5, 0.1158], ["Si", 0.3333, 0.8333, 0.1158], ["Si", 0.1667, 1.0, 0.1158], ["Si", 0.3333, 0.3333, 0.1158], ["Si", 0.5, 0.6667, 0.1158], ["Si", 0.5, 0.1667, 0.1158], ["Si", 0.6667, 0.5, 0.1158], ["Si", 0.8333, 0.8333, 0.1158], ["Si", 0.6667, 1.0, 0.1158], ["Si", 0.8333, 0.3333, 0.1158], ["Si", 0.0, 0.6667, 0.1158], ["Si", 0.0, 0.1667, 0.1158], ["C", 0.1667, 0.6667, 0.1303], ["C", 0.3333, 0.0, 0.1303], ["C", 0.1667, 0.1667, 0.1303], ["C", 0.3333, 0.5, 0.1303], ["C", 0.5, 0.8333, 0.1303], ["C", 0.5, 0.3333, 0.1303], ["C", 0.6667, 0.6667, 0.1303], ["C", 0.8333, 0.0, 0.1303], ["C", 0.6667, 0.1667, 0.1303], ["C", 0.8333, 0.5, 0.1303], ["C", 0.0, 0.8333, 0.1303], ["C", 0.0, 0.3333, 0.1303], ["Si", 0.1667, 0.6667, 0.1737], ["Si", 0.3333, 0.0, 0.1737], ["Si", 0.1667, 0.1667, 0.1737], ["Si", 0.3333, 0.5, 0.1737], ["Si", 0.5, 0.8333, 0.1737], ["Si", 0.5, 0.3333, 0.1737], ["Si", 0.6667, 0.6667, 0.1737], ["Si", 0.8333, 0.0, 0.1737], ["Si", 0.6667, 0.1667, 0.1737], ["Si", 0.8333, 0.5, 0.1737], ["Si", 0.0, 0.8333, 0.1737], ["Si", 0.0, 0.3333, 0.1737], ["C", 1.0, 0.5, 0.188], ["C", 0.1667, 0.8333, 0.188], ["C", 0.0, 0.0, 0.188], ["C", 0.1667, 0.3333, 0.188], ["C", 0.3333, 0.6667, 0.188], ["C", 0.3333, 0.1667, 0.188], ["C", 0.5, 0.5, 0.188], ["C", 0.6667, 0.8333, 0.188], ["C", 0.5, 1.0, 0.188], ["C", 0.6667, 0.3333, 0.188], ["C", 0.8333, 0.6667, 0.188], ["C", 0.8333, 0.1667, 0.188], ["Si", 1.0, 0.5, 0.2315], ["Si", 0.1667, 0.8333, 0.2315], ["Si", 0.0, 0.0, 0.2315], ["Si", 0.1667, 0.3333, 0.2315], ["Si", 0.3333, 0.6667, 0.2315], ["Si", 0.3333, 0.1667, 0.2315], ["Si", 0.5, 0.5, 0.2315], ["Si", 0.6667, 0.8333, 0.2315], ["Si", 0.5, 1.0, 0.2315], ["Si", 0.6667, 0.3333, 0.2315], ["Si", 0.8333, 0.6667, 0.2315], ["Si", 0.8333, 0.1667, 0.2315], ["C", 0.1667, 0.6667, 0.246], ["C", 0.3333, 0.0, 0.246], ["C", 0.1667, 0.1667, 0.246], ["C", 0.3333, 0.5, 0.246], ["C", 0.5, 0.8333, 0.246], ["C", 0.5, 0.3333, 0.246], ["C", 0.6667, 0.6667, 0.246], ["C", 0.8333, 0.0, 0.246], ["C", 0.6667, 0.1667, 0.246], ["C", 0.8333, 0.5, 0.246], ["C", 0.0, 0.8333, 0.246], ["C", 0.0, 0.3333, 0.246], ["H", 0.1667, 0.6667, 0.2706], ["H", 0.3333, 0.0, 0.2706], ["H", 0.1667, 0.1667, 0.2706], ["H", 0.3333, 0.5, 0.2706], ["H", 0.5, 0.8333, 0.2706], ["H", 0.5, 0.3333, 0.2706], ["H", 0.6667, 0.6667, 0.2706], ["H", 0.8333, 0.0, 0.2706], ["H", 0.6667, 0.1667, 0.2706], ["H", 0.8333, 0.5, 0.2706], ["H", 0.0, 0.8333, 0.2706], ["H", 0.0, 0.3333, 0.2706], ["O", 0.6293, 0.8017, 0.821], ["O", 0.4805, 0.4726, 0.9624], ["O", 0.3555, 0.7965, 0.8974], ["Al", 0.4511, 0.6994, 0.8108], ["Hf", 0.6549, 0.1881, 0.7556], ["Hf", 0.0272, 0.8392, 0.7014], ["O", 0.4279, 0.3469, 0.761], ["O", 0.1636, 0.5129, 0.7799], ["Al", 0.2725, 0.153, 0.8782], ["Al", 0.2608, 0.6561, 0.8714], ["Hf", 0.4651, 0.6899, 0.7002], ["O", 0.8213, 0.8603, 0.9121], ["O", 0.3393, 0.6644, 0.961], ["O", 0.6692, 0.5292, 0.9177], ["O", 0.8758, 0.0155, 0.792], ["O", 0.4395, 0.5747, 0.7824], ["O", 0.8204, 0.6587, 0.9615], ["O", 0.3358, 0.6726, 0.6661], ["O", 0.9785, 0.8561, 0.8254], ["Hf", 0.29, 0.1299, 0.7568], ["Hf", 0.795, 0.3993, 0.8187], ["O", 0.2384, 0.0408, 0.8007], ["O", 0.8584, 0.6853, 0.6695], ["Al", 0.8755, 0.6855, 0.8019], ["Al", 0.1385, 0.5899, 0.8149], ["Al", 0.6903, 0.0329, 0.6889], ["O", 0.839, 0.166, 0.6671], ["O", 0.6627, 0.8214, 0.9617], ["O", 0.8922, 0.1093, 0.8417], ["O", 0.8208, 0.152, 0.9621], ["O", 0.6811, 0.2904, 0.9152], ["O", 0.9989, 0.6111, 0.7918], ["Hf", 0.0134, 0.758, 0.8643], ["Hf", 0.8443, 0.5105, 0.9309], ["Hf", 0.0315, 0.2903, 0.8639], ["O", 0.1544, 0.317, 0.6677], ["O", 0.1704, 0.2049, 0.8523], ["O", 0.8489, 0.595, 0.8404], ["Hf", 0.0317, 0.1807, 0.7014], ["Al", 0.7259, 0.9892, 0.819], ["O", 0.5155, 0.0057, 0.9634], ["O", 0.015, 0.0026, 0.963], ["O", 0.9259, 0.221, 0.9019], ["O", 0.1876, 0.8621, 0.6689], ["O", 0.6428, 0.4985, 0.7187], ["Hf", 0.8118, 0.4892, 0.6939], ["O", 0.5946, 0.2196, 0.7995], ["O", 0.1194, 0.1281, 0.913], ["O", 0.5798, 0.0145, 0.8401], ["Hf", 0.4381, 0.3555, 0.7013], ["O", 0.3055, 0.6033, 0.8364], ["O", 0.6332, 0.0286, 0.9127], ["O", 0.423, 0.0315, 0.7648], ["O", 0.403, 0.1265, 0.8532], ["O", 0.8232, 0.0739, 0.7193], ["O", 0.7125, 0.5043, 0.791], ["Hf", 0.99, 0.4797, 0.7521], ["O", 0.7991, 0.3492, 0.7261], ["O", 0.9727, 0.4928, 0.9622], ["O", 0.3679, 0.3501, 0.9039], ["O", 0.3371, 0.1697, 0.9632], ["Hf", 0.5747, 0.1302, 0.8771], ["O", 0.3945, 0.1256, 0.9102], ["O", 0.5105, 0.6627, 0.9172], ["Hf", 0.9175, 0.0604, 0.9269], ["O", 0.65, 0.8527, 0.6711], ["O", 0.8134, 0.749, 0.7705], ["O", 0.6522, 0.3438, 0.6666], ["Hf", 0.5062, 0.3278, 0.9318], ["Hf", 0.1899, 0.0009, 0.9328], ["O", 0.3708, 0.7704, 0.7263], ["O", 0.3814, 0.8133, 0.7955], ["O", 0.8493, 0.3181, 0.78], ["O", 0.9793, 0.9637, 0.7276], ["Hf", 0.6086, 0.5657, 0.7607], ["O", 0.162, 0.7185, 0.8474], ["O", 0.9798, 0.6431, 0.9024], ["O", 0.072, 0.3585, 0.731], ["O", 0.5701, 0.031, 0.7187], ["O", 0.1529, 0.9479, 0.886], ["O", 0.1566, 0.2072, 0.7796], ["O", 0.2258, 0.2225, 0.7207], ["Hf", 0.2537, 0.4046, 0.7592], ["O", 0.7264, 0.2961, 0.8575], ["O", 0.4924, 0.51, 0.6675], ["O", 0.1755, 0.3496, 0.9613], ["O", 0.1936, 0.4896, 0.8928], ["Al", 0.6922, 0.7015, 0.9321], ["O", 0.0107, 0.0029, 0.6698], ["Hf", 0.0584, 0.0686, 0.8156], ["Hf", 0.4226, 0.0292, 0.8129], ["Al", 0.6725, 0.1599, 0.9436], ["O", 0.3834, 0.5001, 0.721], ["O", 0.9748, 0.6434, 0.7232], ["Hf", 0.311, 0.4771, 0.9278], ["O", 0.171, 0.848, 0.962], ["O", 0.6218, 0.7529, 0.735], ["O", 0.6575, 0.3138, 0.9663], ["O", 0.9716, 0.4929, 0.6678], ["O", 0.0048, 0.4275, 0.836], ["O", 0.5261, 0.0106, 0.6644], ["O", 0.3556, 0.1703, 0.6685], ["Al", 0.4572, 0.8828, 0.7578], ["Hf", 0.8009, 0.9231, 0.7519], ["O", 0.2159, 0.9524, 0.7248], ["Hf", 0.487, 0.8303, 0.9308], ["Hf", 0.3876, 0.019, 0.6963], ["O", 0.6464, 0.9974, 0.7732], ["O", 0.4731, 0.2011, 0.7221]]}, "structure_after_r2scan": {"lattice_angstrom": [[9.228, 5.328, 0.0], [-9.228, 5.328, 0.0], [0.0, 0.0, 43.497]], "sites_fractional": [["Si", 0.0011, 0.4981, 0.63], ["Si", 0.174, 0.8359, 0.6299], ["Si", 0.0064, 0.0006, 0.6311], ["Si", 0.1685, 0.3307, 0.6307], ["Si", 0.3364, 0.6677, 0.6299], ["Si", 0.3401, 0.1664, 0.6296], ["Si", 0.501, 0.5014, 0.6299], ["Si", 0.6685, 0.8356, 0.6311], ["Si", 0.5101, 0.0024, 0.6259], ["Si", 0.6671, 0.336, 0.629], ["Si", 0.8421, 0.6703, 0.6312], ["Si", 0.8393, 0.1695, 0.6291], ["C", 0.1688, 0.6671, 0.6163], ["C", 0.3393, 0.0007, 0.615], ["C", 0.1717, 0.1657, 0.616], ["C", 0.3342, 0.4996, 0.6158], ["C", 0.5038, 0.8323, 0.6143], ["C", 0.501, 0.3352, 0.6151], ["C", 0.6719, 0.6693, 0.6176], ["C", 0.8374, 0.9996, 0.6163], ["C", 0.6738, 0.1726, 0.6143], ["C", 0.8356, 0.5022, 0.6155], ["C", 0.0059, 0.8352, 0.6162], ["C", 0.0048, 0.3343, 0.6154], ["Si", 0.1667, 0.6666, 0.5725], ["Si", 0.3337, 0.9999, 0.5717], ["Si", 0.1675, 0.1664, 0.5725], ["Si", 0.3329, 0.4994, 0.5725], ["Si", 0.5007, 0.8325, 0.5716], ["Si", 0.4996, 0.3337, 0.572], ["Si", 0.6678, 0.6674, 0.5729], ["Si", 0.8339, 0.9994, 0.5726], ["Si", 0.6685, 0.1684, 0.5715], ["Si", 0.8336, 0.5006, 0.5723], ["Si", 0.0008, 0.8335, 0.5725], ["Si", 0.0009, 0.3335, 0.5722], ["C", 0.1667, 0.5, 0.5578], ["C", 0.3333, 0.8333, 0.5578], ["C", 0.1667, 1.0, 0.5578], ["C", 0.3333, 0.3333, 0.5578], ["C", 0.5, 0.6667, 0.5578], ["C", 0.5, 0.1667, 0.5578], ["C", 0.6667, 0.5, 0.5578], ["C", 0.8333, 0.8333, 0.5578], ["C", 0.6667, 1.0, 0.5578], ["C", 0.8333, 0.3333, 0.5578], ["C", 0.0, 0.6667, 0.5578], ["C", 0.0, 0.1667, 0.5578], ["Si", 0.1667, 0.5, 0.5142], ["Si", 0.3333, 0.8333, 0.5142], ["Si", 0.1667, 1.0, 0.5142], ["Si", 0.3333, 0.3333, 0.5142], ["Si", 0.5, 0.6667, 0.5142], ["Si", 0.5, 0.1667, 0.5142], ["Si", 0.6667, 0.5, 0.5142], ["Si", 0.8333, 0.8333, 0.5142], ["Si", 0.6667, 1.0, 0.5142], ["Si", 0.8333, 0.3333, 0.5142], ["Si", 0.0, 0.6667, 0.5142], ["Si", 0.0, 0.1667, 0.5142], ["C", 0.1667, 0.6667, 0.4997], ["C", 0.3333, 0.0, 0.4997], ["C", 0.1667, 0.1667, 0.4997], ["C", 0.3333, 0.5, 0.4997], ["C", 0.5, 0.8333, 0.4997], ["C", 0.5, 0.3333, 0.4997], ["C", 0.6667, 0.6667, 0.4997], ["C", 0.8333, 0.0, 0.4997], ["C", 0.6667, 0.1667, 0.4997], ["C", 0.8333, 0.5, 0.4997], ["C", 0.0, 0.8333, 0.4997], ["C", 0.0, 0.3333, 0.4997], ["Si", 0.1667, 0.6667, 0.4564], ["Si", 0.3333, 0.0, 0.4564], ["Si", 0.1667, 0.1667, 0.4564], ["Si", 0.3333, 0.5, 0.4564], ["Si", 0.5, 0.8333, 0.4564], ["Si", 0.5, 0.3333, 0.4564], ["Si", 0.6667, 0.6667, 0.4564], ["Si", 0.8333, 0.0, 0.4564], ["Si", 0.6667, 0.1667, 0.4564], ["Si", 0.8333, 0.5, 0.4564], ["Si", 0.0, 0.8333, 0.4564], ["Si", 0.0, 0.3333, 0.4564], ["C", 1.0, 0.5, 0.442], ["C", 0.1667, 0.8333, 0.442], ["C", 0.0, 0.0, 0.442], ["C", 0.1667, 0.3333, 0.442], ["C", 0.3333, 0.6667, 0.442], ["C", 0.3333, 0.1667, 0.442], ["C", 0.5, 0.5, 0.442], ["C", 0.6667, 0.8333, 0.442], ["C", 0.5, 1.0, 0.442], ["C", 0.6667, 0.3333, 0.442], ["C", 0.8333, 0.6667, 0.442], ["C", 0.8333, 0.1667, 0.442], ["Si", 1.0, 0.5, 0.3985], ["Si", 0.1667, 0.8333, 0.3985], ["Si", 0.0, 0.0, 0.3985], ["Si", 0.1667, 0.3333, 0.3985], ["Si", 0.3333, 0.6667, 0.3985], ["Si", 0.3333, 0.1667, 0.3985], ["Si", 0.5, 0.5, 0.3985], ["Si", 0.6667, 0.8333, 0.3985], ["Si", 0.5, 1.0, 0.3985], ["Si", 0.6667, 0.3333, 0.3985], ["Si", 0.8333, 0.6667, 0.3985], ["Si", 0.8333, 0.1667, 0.3985], ["C", 0.1667, 0.6667, 0.384], ["C", 0.3333, 0.0, 0.384], ["C", 0.1667, 0.1667, 0.384], ["C", 0.3333, 0.5, 0.384], ["C", 0.5, 0.8333, 0.384], ["C", 0.5, 0.3333, 0.384], ["C", 0.6667, 0.6667, 0.384], ["C", 0.8333, 0.0, 0.384], ["C", 0.6667, 0.1667, 0.384], ["C", 0.8333, 0.5, 0.384], ["C", 0.0, 0.8333, 0.384], ["C", 0.0, 0.3333, 0.384], ["H", 0.1667, 0.6667, 0.3594], ["H", 0.3333, 0.0, 0.3594], ["H", 0.1667, 0.1667, 0.3594], ["H", 0.3333, 0.5, 0.3594], ["H", 0.5, 0.8333, 0.3594], ["H", 0.5, 0.3333, 0.3594], ["H", 0.6667, 0.6667, 0.3594], ["H", 0.8333, 0.0, 0.3594], ["H", 0.6667, 0.1667, 0.3594], ["H", 0.8333, 0.5, 0.3594], ["H", 0.0, 0.8333, 0.3594], ["H", 0.0, 0.3333, 0.3594], ["Si", 0.9922, 0.4972, 0.9991], ["Si", 0.1616, 0.836, 0.9977], ["Si", 0.996, 0.9993, 0.9998], ["Si", 0.1629, 0.3334, 0.9999], ["Si", 0.3278, 0.6638, 0.0004], ["Si", 0.328, 0.166, 0.0007], ["Si", 0.4932, 0.495, 0.0007], ["Si", 0.663, 0.8304, 1.0], ["Si", 0.4947, 0.9978, 0.0018], ["Si", 0.661, 0.3299, 0.0034], ["Si", 0.8268, 0.6635, 0.9994], ["Si", 0.8302, 0.1648, 0.0009], ["C", 0.1614, 0.6668, 0.0126], ["C", 0.3287, 0.9988, 0.0143], ["C", 0.1621, 0.1658, 0.0145], ["C", 0.3294, 0.4991, 0.0149], ["C", 0.4961, 0.8311, 0.0143], ["C", 0.4947, 0.3308, 0.0155], ["C", 0.6615, 0.6638, 0.0142], ["C", 0.8296, 0.998, 0.0142], ["C", 0.6635, 0.1636, 0.0157], ["C", 0.8285, 0.4991, 0.0149], ["C", 0.9946, 0.8313, 0.0135], ["C", 0.9959, 0.3323, 0.0141], ["Si", 0.1655, 0.6669, 0.057], ["Si", 0.332, 0.9994, 0.0578], ["Si", 0.1658, 0.1665, 0.0578], ["Si", 0.3327, 0.4999, 0.058], ["Si", 0.4994, 0.8326, 0.0579], ["Si", 0.4987, 0.3329, 0.0585], ["Si", 0.6658, 0.6661, 0.0577], ["Si", 0.8329, 0.9996, 0.0578], ["Si", 0.6664, 0.1659, 0.0586], ["Si", 0.8329, 0.5004, 0.0581], ["Si", 0.9991, 0.8327, 0.0573], ["Si", 0.9994, 0.3332, 0.0576], ["C", 0.1667, 0.5, 0.0722], ["C", 0.3333, 0.8333, 0.0722], ["C", 0.1667, 1.0, 0.0722], ["C", 0.3333, 0.3333, 0.0722], ["C", 0.5, 0.6667, 0.0722], ["C", 0.5, 0.1667, 0.0722], ["C", 0.6667, 0.5, 0.0722], ["C", 0.8333, 0.8333, 0.0722], ["C", 0.6667, 1.0, 0.0722], ["C", 0.8333, 0.3333, 0.0722], ["C", 0.0, 0.6667, 0.0722], ["C", 0.0, 0.1667, 0.0722], ["Si", 0.1667, 0.5, 0.1158], ["Si", 0.3333, 0.8333, 0.1158], ["Si", 0.1667, 1.0, 0.1158], ["Si", 0.3333, 0.3333, 0.1158], ["Si", 0.5, 0.6667, 0.1158], ["Si", 0.5, 0.1667, 0.1158], ["Si", 0.6667, 0.5, 0.1158], ["Si", 0.8333, 0.8333, 0.1158], ["Si", 0.6667, 1.0, 0.1158], ["Si", 0.8333, 0.3333, 0.1158], ["Si", 0.0, 0.6667, 0.1158], ["Si", 0.0, 0.1667, 0.1158], ["C", 0.1667, 0.6667, 0.1303], ["C", 0.3333, 0.0, 0.1303], ["C", 0.1667, 0.1667, 0.1303], ["C", 0.3333, 0.5, 0.1303], ["C", 0.5, 0.8333, 0.1303], ["C", 0.5, 0.3333, 0.1303], ["C", 0.6667, 0.6667, 0.1303], ["C", 0.8333, 0.0, 0.1303], ["C", 0.6667, 0.1667, 0.1303], ["C", 0.8333, 0.5, 0.1303], ["C", 0.0, 0.8333, 0.1303], ["C", 0.0, 0.3333, 0.1303], ["Si", 0.1667, 0.6667, 0.1737], ["Si", 0.3333, 0.0, 0.1737], ["Si", 0.1667, 0.1667, 0.1737], ["Si", 0.3333, 0.5, 0.1737], ["Si", 0.5, 0.8333, 0.1737], ["Si", 0.5, 0.3333, 0.1737], ["Si", 0.6667, 0.6667, 0.1737], ["Si", 0.8333, 0.0, 0.1737], ["Si", 0.6667, 0.1667, 0.1737], ["Si", 0.8333, 0.5, 0.1737], ["Si", 0.0, 0.8333, 0.1737], ["Si", 0.0, 0.3333, 0.1737], ["C", 1.0, 0.5, 0.188], ["C", 0.1667, 0.8333, 0.188], ["C", 0.0, 0.0, 0.188], ["C", 0.1667, 0.3333, 0.188], ["C", 0.3333, 0.6667, 0.188], ["C", 0.3333, 0.1667, 0.188], ["C", 0.5, 0.5, 0.188], ["C", 0.6667, 0.8333, 0.188], ["C", 0.5, 1.0, 0.188], ["C", 0.6667, 0.3333, 0.188], ["C", 0.8333, 0.6667, 0.188], ["C", 0.8333, 0.1667, 0.188], ["Si", 1.0, 0.5, 0.2315], ["Si", 0.1667, 0.8333, 0.2315], ["Si", 0.0, 0.0, 0.2315], ["Si", 0.1667, 0.3333, 0.2315], ["Si", 0.3333, 0.6667, 0.2315], ["Si", 0.3333, 0.1667, 0.2315], ["Si", 0.5, 0.5, 0.2315], ["Si", 0.6667, 0.8333, 0.2315], ["Si", 0.5, 1.0, 0.2315], ["Si", 0.6667, 0.3333, 0.2315], ["Si", 0.8333, 0.6667, 0.2315], ["Si", 0.8333, 0.1667, 0.2315], ["C", 0.1667, 0.6667, 0.246], ["C", 0.3333, 0.0, 0.246], ["C", 0.1667, 0.1667, 0.246], ["C", 0.3333, 0.5, 0.246], ["C", 0.5, 0.8333, 0.246], ["C", 0.5, 0.3333, 0.246], ["C", 0.6667, 0.6667, 0.246], ["C", 0.8333, 0.0, 0.246], ["C", 0.6667, 0.1667, 0.246], ["C", 0.8333, 0.5, 0.246], ["C", 0.0, 0.8333, 0.246], ["C", 0.0, 0.3333, 0.246], ["H", 0.1667, 0.6667, 0.2706], ["H", 0.3333, 0.0, 0.2706], ["H", 0.1667, 0.1667, 0.2706], ["H", 0.3333, 0.5, 0.2706], ["H", 0.5, 0.8333, 0.2706], ["H", 0.5, 0.3333, 0.2706], ["H", 0.6667, 0.6667, 0.2706], ["H", 0.8333, 0.0, 0.2706], ["H", 0.6667, 0.1667, 0.2706], ["H", 0.8333, 0.5, 0.2706], ["H", 0.0, 0.8333, 0.2706], ["H", 0.0, 0.3333, 0.2706], ["O", 0.6528, 0.775, 0.8241], ["O", 0.483, 0.4783, 0.963], ["O", 0.3498, 0.7719, 0.8975], ["Al", 0.4749, 0.6794, 0.8126], ["Hf", 0.679, 0.1625, 0.7521], ["Hf", 0.0362, 0.8277, 0.7017], ["O", 0.4528, 0.3327, 0.7601], ["O", 0.1806, 0.4858, 0.7808], ["Al", 0.299, 0.0842, 0.871], ["Al", 0.2626, 0.6278, 0.8721], ["Hf", 0.4761, 0.6732, 0.7002], ["O", 0.8105, 0.842, 0.9124], ["O", 0.3334, 0.6638, 0.9624], ["O", 0.6616, 0.5168, 0.9172], ["O", 0.8997, 0.0027, 0.7931], ["O", 0.4614, 0.5583, 0.7831], ["O", 0.8105, 0.6509, 0.9614], ["O", 0.3482, 0.6757, 0.6669], ["O", 0.0174, 0.8369, 0.8207], ["Hf", 0.3215, 0.1171, 0.7575], ["Hf", 0.8118, 0.3806, 0.8145], ["O", 0.2881, 0.0376, 0.803], ["O", 0.8678, 0.6783, 0.6696], ["Al", 0.8985, 0.6682, 0.7988], ["Al", 0.1458, 0.541, 0.817], ["Al", 0.6989, 0.0179, 0.688], ["O", 0.8381, 0.1596, 0.6665], ["O", 0.6642, 0.8258, 0.9619], ["O", 0.9412, 0.0586, 0.8465], ["O", 0.8149, 0.1556, 0.9624], ["O", 0.6726, 0.271, 0.9146], ["O", 0.0142, 0.5769, 0.7925], ["Hf", 0.013, 0.7258, 0.8625], ["Hf", 0.8325, 0.4955, 0.9312], ["Hf", 0.0596, 0.2494, 0.8692], ["O", 0.1581, 0.3088, 0.6678], ["O", 0.2173, 0.1749, 0.8519], ["O", 0.8547, 0.5804, 0.8364], ["Hf", 0.0493, 0.1686, 0.7017], ["Al", 0.7741, 0.9584, 0.8247], ["O", 0.5043, 0.0019, 0.9636], ["O", 0.9976, 0.0067, 0.9619], ["O", 0.8734, 0.1814, 0.8914], ["O", 0.1917, 0.8564, 0.6682], ["O", 0.6607, 0.488, 0.7176], ["Hf", 0.8275, 0.4796, 0.694], ["O", 0.6213, 0.204, 0.7958], ["O", 0.0724, 0.1273, 0.9099], ["O", 0.6585, 0.0273, 0.8369], ["Hf", 0.459, 0.343, 0.7002], ["O", 0.3237, 0.5852, 0.8377], ["O", 0.6447, 0.0127, 0.9168], ["O", 0.444, 0.0093, 0.7636], ["O", 0.4445, 0.0652, 0.8565], ["O", 0.8338, 0.0695, 0.7193], ["O", 0.741, 0.487, 0.7853], ["Hf", 0.0119, 0.4612, 0.7512], ["O", 0.8199, 0.3354, 0.7241], ["O", 0.9694, 0.4903, 0.9621], ["O", 0.3614, 0.3616, 0.9086], ["O", 0.3256, 0.1704, 0.9628], ["Hf", 0.6593, 0.1349, 0.8751], ["O", 0.3652, 0.124, 0.9093], ["O", 0.5082, 0.6598, 0.9188], ["Hf", 0.8685, 0.0351, 0.9262], ["O", 0.6576, 0.8443, 0.6699], ["O", 0.8299, 0.7381, 0.7699], ["O", 0.6563, 0.3453, 0.6666], ["Hf", 0.4918, 0.3199, 0.9309], ["Hf", 0.1643, 0.012, 0.9309], ["O", 0.3689, 0.7196, 0.7308], ["O", 0.4196, 0.8039, 0.7971], ["O", 0.8716, 0.2935, 0.777], ["O", 0.9918, 0.9578, 0.7268], ["Hf", 0.6279, 0.5538, 0.7591], ["O", 0.1522, 0.6694, 0.8482], ["O", 0.965, 0.6149, 0.901], ["O", 0.0967, 0.3462, 0.7308], ["O", 0.5631, 0.9869, 0.7163], ["O", 0.141, 0.9232, 0.8858], ["O", 0.1823, 0.1849, 0.7788], ["O", 0.2472, 0.21, 0.7203], ["Hf", 0.2766, 0.3868, 0.7592], ["O", 0.7357, 0.3146, 0.8555], ["O", 0.4949, 0.5025, 0.6677], ["O", 0.1677, 0.3452, 0.9628], ["O", 0.1828, 0.4638, 0.8938], ["Al", 0.6818, 0.6853, 0.9331], ["O", 0.0158, 0.9974, 0.6692], ["Hf", 0.093, 0.0498, 0.8153], ["Hf", 0.467, 0.0107, 0.8118], ["Al", 0.6592, 0.1526, 0.9454], ["O", 0.4074, 0.4855, 0.7218], ["O", 0.9881, 0.6343, 0.723], ["Hf", 0.304, 0.4788, 0.9311], ["O", 0.1628, 0.8627, 0.9604], ["O", 0.6439, 0.7406, 0.7325], ["O", 0.651, 0.3107, 0.9657], ["O", 0.9831, 0.4881, 0.6669], ["O", 0.0225, 0.3727, 0.8364], ["O", 0.5349, 0.0102, 0.6631], ["O", 0.3623, 0.1618, 0.6677], ["Al", 0.4711, 0.8572, 0.7566], ["Hf", 0.8146, 0.9132, 0.7523], ["O", 0.2283, 0.9394, 0.7249], ["Hf", 0.477, 0.8209, 0.932], ["Hf", 0.393, 0.0053, 0.6945], ["O", 0.6617, 0.9721, 0.7684], ["O", 0.4943, 0.1843, 0.7204]]}, "definitions": "The barrier for holes is the channel's valence edge less the insulator's, and that for electrons is the insulator's conduction edge less the channel's. By our own rule, the glass's valence edge passes over one filled level for every 20 anions, which in oxides usually puts it 0.2 to 0.7 eV under the highest, and with nitrogen can put it further. Its conduction edge passes over up to as many empty levels that are spread over fewer than ten atoms.", "run_times": ["r²SCAN and HSE06 on the channel's crystal (8 atoms): 8 s on 16 vCPUs (Intel Xeon).", "melt, quench and vibrations of the glass with PET-MAD, 6 runs (114 atoms): 2,317 to 2,909 s each on 4 vCPUs (AMD EPYC).", "r²SCAN relaxation of the glass in the DFT code, 6 runs (114 atoms): 196 to 564 s each on 16 vCPUs (AMD EPYC, Intel Xeon).", "levels of the glass in the DFT code, once with HSE06 and twice with dielectric-dependent PBE0, 6 runs (114 atoms): 466 to 752 s each on 16 vCPUs (AMD EPYC).", "melt and quench of the insulator on the channel with PET-MAD, 10 runs (277 atoms): 1,115 to 5,587 s each on 16 vCPUs (AMD EPYC, Intel Xeon).", "r²SCAN relaxation of the stack in the DFT code, 10 runs (373 atoms): 176 to 544 s each on 16 vCPUs (AMD EPYC, Intel Xeon)."]}